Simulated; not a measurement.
{"formula": "LaCoGa2", "space_group": "Cmmm", "property": "relaxed structure and formation energy", "method": {"name": "r²SCAN", "program": "dft", "known_error": "On magnetic metals in our tests, it missed measured formation enthalpies by 0.08 eV per atom and volumes by 2% on average. Its competing phases and elements may have used any of our builds. Put on one zero, their energies agreed within 0.13 meV per atom in nine of ten, but about one magnetic run in fifty ended in another state."}, "notes": ["A learned potential took the relaxation's first steps, and DFT finished it. No distortion of lower symmetry was looked for, except any that an order of spins or orbitals brings, so the crystal may be unstable against one.", "The hull is built from a list of measured and predicted phases of these elements, in the same method. Most of those were relaxed by a learned potential and then loosely by DFT, which in a few left the potential's cell as it was.", "In our tests the cohesive energies of 22 transition metals missed by 0.4 eV per atom on average, and a compound carries its elements' errors in proportion.", "The states at the Fermi level are averaged over about 0.1 eV.", "A label such as Ga1 counts that element's sites, in the structure's order.", "The formation energy is relative to double hcp La, ferromagnetic fcc Co (lower in r²SCAN than its usual form) and α-Ga.", "Our list of phases has no other structure of this formula, so none was compared.", "r²SCAN puts the magnetic metals Cr, Fe and Co too low in energy beside many of their compounds, so one that has been made can seem unstable, most of all where that element is among its competing phases. In our tests, the formation energies of CoSb, Co₂P, Zr₂Co, HfCo₂, FeGe, FeSi and Cr₃Si lay about 0.1 to 0.2 eV per atom above measured ones, but those of Pt's alloys with Cr or Fe (CrPt₃, FePt, FePt₃ and Fe₃Pt) lay about as far below.", "r²SCAN can give a metal moments that are too large, or that the real one lacks, and can choose the wrong order."], "caution": "Some of these results are doubtful; see the notes after them.", "structure": {"cell": {"a": 4.244, "b": 17.671, "c": 4.26}, "sites": [["La", "4i", 0, 0.3567, 0], ["Co", "4j", 0, 0.0696, 0.5], ["Ga", "2a", 0, 0, 0], ["Ga", "2c", 0.5, 0, 0.5], ["Ga", "4j", 0, 0.2074, 0.5]], "relaxed_in": "r²SCAN", "before_relaxation": {"source": "a calculated one from the Alexandria database", "space_group": "Cmmm", "cell": {"a": 4.232, "b": 17.83, "c": 4.217}, "sites": [["La", "4i", 0, 0.3589, 0], ["Co", "4j", 0, 0.0707, 0.5], ["Ga", "2a", 0, 0, 0], ["Ga", "2c", 0.5, 0, 0.5], ["Ga", "4j", 0, 0.207, 0.5]]}}, "values": {"formation_energy_eV_per_atom": -0.514, "energy_above_hull_meV_per_atom": 101, "cohesive_energy_eV_per_atom": 4.1, "band_gap_eV": 0.0, "states_at_fermi_level_per_eV_per_atom": 0.58, "unenhanced_sommerfeld_coefficient_mJ_per_K2_per_mol_of_atoms": 1.36, "density_g_per_cm3": 7.01, "volume_Å3_per_atom": 19.96, "magnetic_order": "antiferromagnetic", "kind_of_order_is_decided_in_this_method": true, "net_moment_μB_per_formula_unit": 0.0, "dimensions_of_bonding": 3, "is_polar": false, "nearest_neighbours_Å": {"Co–Ga": 2.43, "La–Ga": 3.21}, "neighbours": {"La": "10 Ga at 3.21 to 3.39 Å and 4 Co at 3.28 Å", "Co": "5 Ga (1 at 2.43, 2 at 2.45 and 2 at 2.46 Å), 1 Co at 2.46 Å and 4 La at 3.28 Å", "Ga1": "4 Co at 2.46 Å, 4 Ga at 3.01 Å and 4 La at 3.30 Å", "Ga2": "4 Co at 2.45 Å, 4 Ga at 3.01 Å and 4 La at 3.31 Å", "Ga3": "1 Co at 2.43 Å, 2 Ga at 2.60 Å and 6 La (4 at 3.21 and 2 at 3.39 Å)"}, "lowest_mixture_of_other_formulas": [{"formula": "LaGa2", "space_group": "P6/mmm", "share_of_atoms": 0.75, "formation_energy_eV_per_atom": -0.819, "structure_is_from": "the Materials Project"}, {"formula": "Co", "share_of_atoms": 0.25}], "energy_above_that_mixture_meV_per_atom": 101}, "notes_on_the_results": {"notes": ["The relaxed crystal is itself among the listed phases, one built by analogy with a form of SmCoGa₂.", "In its magnetic order, a distortion strains the crystal by up to 0.4% and shifts atoms by up to 0.02 Å, which is averaged out in the structure that is given."]}, "run_times": {"relaxation_and_ground_state": ["The learned potential PET-OMat, first guess at the structure, which DFT may not use (8 atoms): 8 s on 4 vCPUs (AMD EPYC).", "r²SCAN single point, 7 runs (8 atoms): from 15 s (64 k-points, spin-polarised) to 37 s (270 k-points, spin-polarised, light settings) on 4 vCPUs (AMD EPYC), summing to 3.0 min.", "r²SCAN single point, 13 runs (spin-polarised): from 10 s (16 atoms, 135 k-points, light settings) to 35 s (16 atoms, 288 k-points) on 16 vCPUs (AMD EPYC), summing to 3.8 min.", "r²SCAN relaxation, 2 runs (spin-polarised, 5 steps): 17 s (8 atoms, 280 k-points) and 31 s (16 atoms, 147 k-points) on 16 vCPUs (AMD EPYC).", "r²SCAN single point with band energies (16 atoms, 288 k-points, bands at 205 k-points, spin-polarised): 63 s on 16 vCPUs (AMD EPYC).", "Together these used 1.7 vCPU-hours."]}}